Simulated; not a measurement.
{"formula": "ZrS2", "space_group": "P6_3mc", "property": "point defect", "of": {"defect": "interstitial S"}, "method": {"name": "HSE06 supercell at one k-point, with the atoms held where r²SCAN+rVV10 left them after a search in PBEsol, and corrected for its size", "program": "VASP 6.6.1, with our DFT code for the band gap and the permittivities, and pydefect 0.10.1 for the correction"}, "notes": ["Charges from +2 to −2 were calculated, in a supercell of 54 atoms whose images lie 11.0 Å apart. There, at one mean-value k-point, away from Γ, VASP relaxed 19 defect structures with PBEsol, and then, with r²SCAN+rVV10, the best at each charge that the defect held. A relaxation stops, often at its first step in the second functional, once it is predicted to gain under 4 meV more in the first or 8 meV in the second, and that gain is counted. One that runs out of steps may have up to 50 meV left. The size correction (after Kumagai and Oba) uses a static permittivity of 5 to 43 by axis.", "Only its likeliest places were calculated, so a lower one may have been missed. Only the nearest neighbours are listed, so longer bonds may be left out.", "The remaining notes are on the crystal's structure and ground state.", "The gap in r²SCAN+rVV10 is typically 20 to 30% too narrow, by our tests."], "structure": {"cell": {"a": 3.677, "c": 11.854}, "sites": [["Zr", "2b", "1/3", "2/3", 0], ["S", "2a", 0, 0, 0.1216], ["S", "2b", "1/3", "2/3", 0.3785]], "relaxed_in": "r²SCAN+rVV10", "starting_structure": "a calculated one from the Open Quantum Materials Database"}, "values": {"host_band_gap_eV": 1.78, "stable_charges": [2, 0, -2], "transition_levels": [{"charges": "+2/0", "above_valence_band_eV": 0.61, "below_conduction_band_eV": 1.17}, {"charges": "0/-2", "above_valence_band_eV": 1.74, "below_conduction_band_eV": 0.04}]}, "ground_state": {"method": "r²SCAN+rVV10", "program": "our DFT code", "energy_above_hull_meV_per_atom": 0, "magnetic_order": "none"}, "notes_on_the_results": {"notes": ["VASP then ran HSE06 on five of the defect's structures and on the perfect cell, with the atoms held. Those are the states that were stable in r²SCAN or might become so, and the hybrid hasn't tested any other charge. The valence-band top is the perfect cell's highest level, moved by r²SCAN's step from its k-point to the true top, and the gap of 1.8 eV is HSE06's by our DFT code.", "As the Fermi level rises through the gap, the defect's charge goes from +2 to 0, then −2. (+2/0) lies 0.61 eV above the valence-band top and 1.17 eV below the conduction-band bottom. It takes more than one electron at once (negative U), and there the charge +1 lies 0.56 eV higher. (0/−2) lies 1.74 eV above the valence-band top and 0.04 eV below the conduction-band bottom. It takes more than one electron at once (negative U), and there the charge −1 lies 0.56 eV higher.", "Counting from the valence-band top, the study from r²SCAN+rVV10's energies, in the same gap, has (+2/0) at 0.63 eV; (0/−2) at 1.69 eV.", "At a charge of −2, it has 3 Zr at 2.56 Å and 3 S at 2.66 to 2.69 Å. At a charge of 0, it has 1 S at 2.08 Å, and one S atom has moved 1.1 Å away from it. At a charge of +2, it has 2 S at 2.07 to 2.10 Å.", "At a charge of +2 and 0 at least one starting structure didn't settle, or rearranged the whole cell, and is left out. That near the conduction-band bottom, and at so high a charge, (0/−2) may not lie in the gap at all, given the error of the correction for the cell's size. Not every starting structure settled in the search for a distortion that traps a hole at a charge of −2, so a lower state at a charge of −1 may have been missed."], "on_the_method": {"known_error": "This sort of defect wasn't checked systematically, but donors' levels deeper than 0.1 eV were 0.3 eV from measured ones on average, and anion vacancies' 0.5 eV."}}, "run_times": {"this_property": ["Our DFT code, r²SCAN single point, 2 runs (6 atoms): 6 s (72 k-points) and 8 s (400 k-points) on 4 vCPUs (AMD EPYC).", "Our DFT code, r²SCAN single point with band energies, 4 runs (6 atoms): from 6 s (72 k-points, bands at 24 k-points) to 9 s (72 k-points, bands at 64 k-points) on 4 vCPUs (AMD EPYC), summing to 30 s.", "Our DFT code, HSE06 single point with band energies (6 atoms, 192 k-points, bands at 1 k-point): 22 s on 16 vCPUs (AMD EPYC).", "Our DFT code, r²SCAN DFPT Γ-point phonons, permittivity and Born charges with their ground state (6 atoms, 192 k-points, 576-point k-mesh for the density and further k-points of its own for the field's response): 22 s on 16 vCPUs (AMD EPYC).", "pydefect, finite-size charge corrections, 21 runs: 2 to 3 s each on 4 vCPUs (AMD EPYC), summing to 55 s.", "Its runs, timed or not, include those on the perfect crystal, and the semilocal search for the defect's structures."]}}